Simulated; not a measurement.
{"formula": "Zr3O", "space_group": "R32", "property": "core-level shift in X-ray photoemission", "of": {"line": "O 1s", "reference": "IrO₂, in space group 136"}, "method": {"name": "r²SCAN without spin–orbit coupling, with a core electron lifted to the Fermi level on one atom in a supercell of 64 atoms, and the valence electrons relaxed (ΔSCF). Our own script subtracts the reference crystal's result", "program": "VASP 6.6.1", "known_error": "In our tests on 43 lines of metals it missed the measured shifts by 0.3 eV on average, and Pd's and Pt's in intermetallics were about 0.6 too high."}, "notes": ["The sites of O are numbered as the structure lists them, and a value without a site is the mean over its atoms.", "A positive shift is a higher binding energy than the reference's. The initial-state part is from the level's depth in the ground state, and the screening part is positive where the hole is screened less well than in the reference. Satellites, vibrations and surfaces are left out.", "The level's depth is from the crystal's own cell, and the screening part from two runs of the supercell with the same settings, with the hole and without. There the hole's atom is a species of its own, and the others may have softer PAW files.", "The reference was calculated at its measured structure."], "structure": {"cell": {"a": 5.654, "c": 31.167}, "sites": [["Zr", "9d", 0.3402, 0, 0], ["Zr", "9e", 0.3426, 0, 0.5], ["Zr", "18f", 0.0011, 0.6592, 0.0836], ["O", "6c", 0, 0, 0.2085], ["O", "6c", 0, 0, 0.3748]], "relaxed_in": "r²SCAN", "starting_structure": "a calculated one from the Materials Project"}, "values": {"binding_energy_from_the_fermi_level_eV": 531.72, "binding_energy_shift_eV": 1.72, "initial_state_part_eV": 1.16, "screening_part_eV": 0.56, "binding_energy_from_the_fermi_level_by_site_eV": {"O1": 531.71, "O2": 531.73}, "binding_energy_shift_by_site_eV": {"O1": 1.71, "O2": 1.73}, "initial_state_part_by_site_eV": {"O1": 1.14, "O2": 1.17}, "screening_part_by_site_eV": {"O1": 0.57, "O2": 0.56}, "counted_from": "the Fermi level", "reference_counted_from": "the Fermi level"}, "ground_state": {"method": "r²SCAN", "program": "our DFT code", "energy_above_hull_meV_per_atom": 0, "magnetic_order": "none"}, "run_times": {"this_property": ["VASP, r²SCAN ground state with its core levels, 2 runs: 61 s (6 atoms, 1,408 k-points) and 6.1 min (16 atoms, 392 k-points) on 16 vCPUs (AMD EPYC).", "VASP, r²SCAN ΔSCF core-level binding energy from a ground state and a core-hole run, 3 runs: from 9.8 min (64 atoms, 25 k-points) to 15 min (48 atoms, 75 k-points) on 16 vCPUs, summing to 39 min.", "Together these used 12 vCPU-hours.", "Its runs, timed or not, include those on its reference."]}}